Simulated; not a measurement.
{"series": "H replaced by X (7.8 per nm², or 1 for each (1×1) cell of the unreconstructed face), on Si(111), with one H on each top Si atom", "what_changes": "the halogen X", "about": "These values are gathered from the members' own records, and the series may have further members that aren't given here. A pair of members is compared in the methods that have both. The methods disagree on it if two put it in opposite orders, each by more than any stated margin, and it's otherwise too close to tell if one is within that margin. Signs are counted likewise. A percentage is null where the mean size is within the margin. Agreement between methods doesn't show that they're right.", "quantities": [{"quantity": "the mean energy of H(surface) + HX(g) → X(surface) + H₂(g), in eV", "methods_and_checks": ["r²SCAN+rVV10, on the lowest structures that a search on learned potentials and DFT's relaxations found. A mean or a change counts from the starting surface. RPBE, rev-vdW-DF2 and HSE06 are single points on the r²SCAN+rVV10 structures and lattice, and of those only rev-vdW-DF2 has dispersion. The cell keeps the untreated lattice, so a modified layer can be strained. Energies have no zero-point, thermal or spin–orbit terms, and none is a barrier. Against measurements, r²SCAN+rVV10 overbound atoms on metals by a mean 12% of their bonds (28% for halogens), where RPBE erred by 5%, and its shifts of levels were off by 38%. Both missed our marks. No binding energy was checked on a semiconductor."], "members": [{"member": "F", "note": "The added atoms lie on the surface, and break none of its back bonds.", "r²SCAN+rVV10": -0.98, "RPBE": -0.79, "rev-vdW-DF2": -0.93, "HSE06": -0.77}, {"member": "Cl", "note": "The added atoms lie on the surface, and break none of its back bonds.", "r²SCAN+rVV10": -0.81, "RPBE": -0.52, "rev-vdW-DF2": -0.81, "HSE06": -0.57}, {"member": "Br", "note": "The added atoms lie on the surface, and break none of its back bonds.", "r²SCAN+rVV10": -0.85, "RPBE": -0.47, "rev-vdW-DF2": -0.83, "HSE06": -0.57}, {"member": "I", "note": "The added atoms lie on the surface, and break none of its back bonds.", "r²SCAN+rVV10": -0.68, "RPBE": -0.19, "rev-vdW-DF2": -0.67, "HSE06": -0.37}], "agreement": {"margin": 0.03, "all methods": {"on_each_member's_sign": {"agree": 4, "disagree": 0}, "on_each_pair's_order": {"agree": 5, "disagree": 1}}, "RPBE against r²SCAN+rVV10": {"on_each_member's_sign": {"agree": 4, "disagree": 0}, "on_each_pair's_order": {"agree": 5, "disagree": 1}, "mean_difference": 0.338, "mean_absolute_difference_as_percent_of_the_mean_size": 40.7, "mean_absolute_difference_in_changes_between_members_as_percent_of_their_mean_size": 105.3}, "rev-vdW-DF2 against r²SCAN+rVV10": {"on_each_member's_sign": {"agree": 4, "disagree": 0}, "on_each_pair's_order": {"agree": 5, "disagree": 0, "too_close_to_tell": 1}, "mean_difference": 0.02, "mean_absolute_difference_as_percent_of_the_mean_size": 2.4, "mean_absolute_difference_in_changes_between_members_as_percent_of_their_mean_size": 17.0}, "HSE06 against r²SCAN+rVV10": {"on_each_member's_sign": {"agree": 4, "disagree": 0}, "on_each_pair's_order": {"agree": 5, "disagree": 0, "too_close_to_tell": 1}, "mean_difference": 0.26, "mean_absolute_difference_as_percent_of_the_mean_size": 31.3, "mean_absolute_difference_in_changes_between_members_as_percent_of_their_mean_size": 36.2}}}, {"quantity": "the rise of the vacuum level over the slab's inside, in eV", "methods_and_checks": ["r²SCAN+rVV10, on the lowest structures that a search on learned potentials and DFT's relaxations found. A mean or a change counts from the starting surface. RPBE, rev-vdW-DF2 and HSE06 are single points on the r²SCAN+rVV10 structures and lattice, and of those only rev-vdW-DF2 has dispersion. The cell keeps the untreated lattice, so a modified layer can be strained. Energies have no zero-point, thermal or spin–orbit terms, and none is a barrier. Against measurements, r²SCAN+rVV10 overbound atoms on metals by a mean 12% of their bonds (28% for halogens), where RPBE erred by 5%, and its shifts of levels were off by 38%. Both missed our marks. No binding energy was checked on a semiconductor."], "members": [{"member": "F", "r²SCAN+rVV10": 1.9, "RPBE": 1.79, "rev-vdW-DF2": 1.85, "HSE06": 2.04}, {"member": "Cl", "r²SCAN+rVV10": 1.1, "RPBE": 1.02, "rev-vdW-DF2": 1.04, "HSE06": 1.19}, {"member": "Br", "r²SCAN+rVV10": 0.78, "RPBE": 0.65, "rev-vdW-DF2": 0.7, "HSE06": 0.85}, {"member": "I", "r²SCAN+rVV10": 0.34, "RPBE": 0.22, "rev-vdW-DF2": 0.27, "HSE06": 0.39}], "agreement": {"margin": 0.03, "all methods": {"on_each_member's_sign": {"agree": 4, "disagree": 0}, "on_each_pair's_order": {"agree": 6, "disagree": 0}}, "RPBE against r²SCAN+rVV10": {"on_each_member's_sign": {"agree": 4, "disagree": 0}, "on_each_pair's_order": {"agree": 6, "disagree": 0}, "mean_difference": -0.11, "mean_absolute_difference_as_percent_of_the_mean_size": 10.7, "mean_absolute_difference_in_changes_between_members_as_percent_of_their_mean_size": 3.2}, "rev-vdW-DF2 against r²SCAN+rVV10": {"on_each_member's_sign": {"agree": 4, "disagree": 0}, "on_each_pair's_order": {"agree": 6, "disagree": 0}, "mean_difference": -0.065, "mean_absolute_difference_as_percent_of_the_mean_size": 6.3, "mean_absolute_difference_in_changes_between_members_as_percent_of_their_mean_size": 2.0}, "HSE06 against r²SCAN+rVV10": {"on_each_member's_sign": {"agree": 4, "disagree": 0}, "on_each_pair's_order": {"agree": 6, "disagree": 0}, "mean_difference": 0.0875, "mean_absolute_difference_as_percent_of_the_mean_size": 8.5, "mean_absolute_difference_in_changes_between_members_as_percent_of_their_mean_size": 5.8}}}, {"quantity": "the energy to take off SiX(g), in eV", "methods_and_checks": ["r²SCAN+rVV10. Each value is one local removal from the lowest structure that a search found, with ligands from within 5 Å. What stays behind was only relaxed, so a value is an upper bound, and can jump by several eV between members with the atom that was within reach and how well its hole heals. All the methods share those structures, so their agreement doesn't make such a jump a trend in etching. None has been checked against a measurement. RPBE, rev-vdW-DF2 and HSE06 are single points on the r²SCAN+rVV10 structures and lattice, and of those only rev-vdW-DF2 has dispersion. The cell keeps the untreated lattice, so a modified layer can be strained. Energies have no zero-point, thermal or spin–orbit terms, and none is a barrier."], "members": [{"member": "F", "note": "Bonds cut: 3 Si–Si. It had 1 of its 1 ligand already. Its own record lists a doubt.", "r²SCAN+rVV10": 6.09, "RPBE": 4.97, "rev-vdW-DF2": 5.43, "HSE06": 6.03}, {"member": "Cl", "note": "Bonds cut: 3 Si–Si. It had 1 of its 1 ligand already. Its own record lists a doubt.", "r²SCAN+rVV10": 6.27, "RPBE": 4.87, "rev-vdW-DF2": 5.66, "HSE06": 6.06}, {"member": "Br", "note": "Bonds cut: 3 Si–Si. It had 1 of its 1 ligand already. Its own record lists a doubt.", "r²SCAN+rVV10": 6.23, "RPBE": 4.65, "rev-vdW-DF2": 5.6, "HSE06": 5.94}, {"member": "I", "note": "Bonds cut: 3 Si–Si. It had 1 of its 1 ligand already. Its own record lists a doubt.", "r²SCAN+rVV10": 5.83, "RPBE": 4.0, "rev-vdW-DF2": 5.17, "HSE06": 5.51}], "agreement": {"margin": 0.03, "all methods": {"on_each_member's_sign": {"agree": 4, "disagree": 0}, "on_each_pair's_order": {"agree": 4, "disagree": 2}}, "RPBE against r²SCAN+rVV10": {"on_each_member's_sign": {"agree": 4, "disagree": 0}, "on_each_pair's_order": {"agree": 4, "disagree": 2}, "mean_difference": -1.48, "mean_absolute_difference_as_percent_of_the_mean_size": 24.3, "mean_absolute_difference_in_changes_between_members_as_percent_of_their_mean_size": 158.2}, "rev-vdW-DF2 against r²SCAN+rVV10": {"on_each_member's_sign": {"agree": 4, "disagree": 0}, "on_each_pair's_order": {"agree": 6, "disagree": 0}, "mean_difference": -0.64, "mean_absolute_difference_as_percent_of_the_mean_size": 10.5, "mean_absolute_difference_in_changes_between_members_as_percent_of_their_mean_size": 12.3}, "HSE06 against r²SCAN+rVV10": {"on_each_member's_sign": {"agree": 4, "disagree": 0}, "on_each_pair's_order": {"agree": 4, "disagree": 1, "too_close_to_tell": 1}, "mean_difference": -0.22, "mean_absolute_difference_as_percent_of_the_mean_size": 3.6, "mean_absolute_difference_in_changes_between_members_as_percent_of_their_mean_size": 58.9}}}, {"quantity": "the energy to take off SiX₂(g), in eV", "methods_and_checks": ["r²SCAN+rVV10. Each value is one local removal from the lowest structure that a search found, with ligands from within 5 Å. What stays behind was only relaxed, so a value is an upper bound, and can jump by several eV between members with the atom that was within reach and how well its hole heals. All the methods share those structures, so their agreement doesn't make such a jump a trend in etching. None has been checked against a measurement. RPBE, rev-vdW-DF2 and HSE06 are single points on the r²SCAN+rVV10 structures and lattice, and of those only rev-vdW-DF2 has dispersion. The cell keeps the untreated lattice, so a modified layer can be strained. Energies have no zero-point, thermal or spin–orbit terms, and none is a barrier."], "members": [{"member": "F", "note": "Bonds cut: 3 Si–Si and 1 Si–F. It had 1 of its 2 ligands, and took 1 from other atoms. Its own record lists a doubt.", "r²SCAN+rVV10": 5.18, "RPBE": 3.92, "rev-vdW-DF2": 4.36, "HSE06": 5.09}, {"member": "Cl", "note": "Bonds cut: 3 Si–Si and 1 Si–Cl. It had 1 of its 2 ligands, and took 1 from other atoms. Its own record lists a doubt.", "r²SCAN+rVV10": 5.92, "RPBE": 4.12, "rev-vdW-DF2": 5.12, "HSE06": 5.54}, {"member": "Br", "note": "Bonds cut: 3 Si–Si and 1 Si–Br. It had 1 of its 2 ligands, and took 1 from other atoms. Its own record lists a doubt.", "r²SCAN+rVV10": 5.88, "RPBE": 3.74, "rev-vdW-DF2": 5.04, "HSE06": 5.38}, {"member": "I", "note": "Bonds cut: 3 Si–Si and 1 Si–I. It had 1 of its 2 ligands, and took 1 from other atoms. Its own record lists a doubt.", "r²SCAN+rVV10": 5.13, "RPBE": 2.51, "rev-vdW-DF2": 4.27, "HSE06": 4.55}], "agreement": {"margin": 0.03, "all methods": {"on_each_member's_sign": {"agree": 4, "disagree": 0}, "on_each_pair's_order": {"agree": 5, "disagree": 1}}, "RPBE against r²SCAN+rVV10": {"on_each_member's_sign": {"agree": 4, "disagree": 0}, "on_each_pair's_order": {"agree": 5, "disagree": 1}, "mean_difference": -1.95, "mean_absolute_difference_as_percent_of_the_mean_size": 35.4, "mean_absolute_difference_in_changes_between_members_as_percent_of_their_mean_size": 144.0}, "rev-vdW-DF2 against r²SCAN+rVV10": {"on_each_member's_sign": {"agree": 4, "disagree": 0}, "on_each_pair's_order": {"agree": 6, "disagree": 0}, "mean_difference": -0.83, "mean_absolute_difference_as_percent_of_the_mean_size": 15.0, "mean_absolute_difference_in_changes_between_members_as_percent_of_their_mean_size": 6.5}, "HSE06 against r²SCAN+rVV10": {"on_each_member's_sign": {"agree": 4, "disagree": 0}, "on_each_pair's_order": {"agree": 6, "disagree": 0}, "mean_difference": -0.387, "mean_absolute_difference_as_percent_of_the_mean_size": 7.0, "mean_absolute_difference_in_changes_between_members_as_percent_of_their_mean_size": 51.8}}}, {"quantity": "the energy to take off SiX₄(g), in eV", "methods_and_checks": ["r²SCAN+rVV10. Each value is one local removal from the lowest structure that a search found, with ligands from within 5 Å. What stays behind was only relaxed, so a value is an upper bound, and can jump by several eV between members with the atom that was within reach and how well its hole heals. All the methods share those structures, so their agreement doesn't make such a jump a trend in etching. None has been checked against a measurement. RPBE, rev-vdW-DF2 and HSE06 are single points on the r²SCAN+rVV10 structures and lattice, and of those only rev-vdW-DF2 has dispersion. The cell keeps the untreated lattice, so a modified layer can be strained. Energies have no zero-point, thermal or spin–orbit terms, and none is a barrier."], "members": [{"member": "F", "note": "Bonds cut: 3 Si–F and 3 Si–Si. It had 1 of its 4 ligands, and took 3 from other atoms. Its own record lists a doubt.", "r²SCAN+rVV10": 4.76, "RPBE": 3.88, "rev-vdW-DF2": 4.44, "HSE06": 4.84}, {"member": "Cl", "note": "Bonds cut: 3 Si–Si and 3 Si–Cl. It had 1 of its 4 ligands, and took 3 from other atoms. Its own record lists a doubt.", "r²SCAN+rVV10": 6.4, "RPBE": 4.55, "rev-vdW-DF2": 6.02, "HSE06": 5.98}, {"member": "Br", "note": "Bonds cut: 3 Si–Si and 3 Si–Br. It had 1 of its 4 ligands, and took 3 from other atoms. Its own record lists a doubt.", "r²SCAN+rVV10": 6.63, "RPBE": 4.22, "rev-vdW-DF2": 6.15, "HSE06": 5.98}, {"member": "I", "note": "Bonds cut: 3 Si–I and 3 Si–Si. It had 1 of its 4 ligands, and took 3 from other atoms. Its own record lists a doubt.", "r²SCAN+rVV10": 5.76, "RPBE": 2.55, "rev-vdW-DF2": 5.22, "HSE06": 4.91}], "agreement": {"margin": 0.03, "all methods": {"on_each_member's_sign": {"agree": 4, "disagree": 0}, "on_each_pair's_order": {"agree": 4, "disagree": 2}}, "RPBE against r²SCAN+rVV10": {"on_each_member's_sign": {"agree": 4, "disagree": 0}, "on_each_pair's_order": {"agree": 4, "disagree": 2}, "mean_difference": -2.09, "mean_absolute_difference_as_percent_of_the_mean_size": 35.5, "mean_absolute_difference_in_changes_between_members_as_percent_of_their_mean_size": 120.8}, "rev-vdW-DF2 against r²SCAN+rVV10": {"on_each_member's_sign": {"agree": 4, "disagree": 0}, "on_each_pair's_order": {"agree": 6, "disagree": 0}, "mean_difference": -0.43, "mean_absolute_difference_as_percent_of_the_mean_size": 7.3, "mean_absolute_difference_in_changes_between_members_as_percent_of_their_mean_size": 12.2}, "HSE06 against r²SCAN+rVV10": {"on_each_member's_sign": {"agree": 4, "disagree": 0}, "on_each_pair's_order": {"agree": 5, "disagree": 0, "too_close_to_tell": 1}, "mean_difference": -0.46, "mean_absolute_difference_as_percent_of_the_mean_size": 8.5, "mean_absolute_difference_in_changes_between_members_as_percent_of_their_mean_size": 48.3}}}]}